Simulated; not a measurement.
{"formula": "C14H18N2S6", "space_group": "P-1", "property": "refractive index and optical absorption", "method": {"name": "r²SCAN+rVV10 by independent particles, moved to HSE06's gap, without excitons, local fields, phonons or spin–orbit coupling", "program": "dft", "known_error": "In our tests on three crystals of molecules or rare-gas atoms the refractive index was 6 to 9% too high, partly because their relaxed cells are denser than the measured ones."}, "notes": ["Local fields, which are strong in a molecule or a molecular ion, would lower the index most along its bonds, and can halve the birefringence.", "The onsets rest on HSE06's gap, which is too narrow in such crystals, and leave out excitons, which lower a real edge and so take back much of that error, or reverse it. In our two tests, that gap lay 0.3 and 0.4 eV above the measured edge of absorption.", "Coordinates of k are in the reciprocal axes of the conventional cell."], "caution": "The crystal's structure or ground state is in some doubt; see the notes after the results.", "structure": {"cell": {"a": 4.355, "b": 7.037, "c": 13.911, "alpha": 91.22, "beta": 94.84, "gamma": 96.58}, "sites": [["C", "2i", -0.0089, 0.46, 0.2546], ["C", "2i", 0.001, 0.2881, 0.4125], ["C", "2i", 0.1906, 0.3768, 0.3344], ["C", "2i", 0.2071, 0.2189, 0.4952], ["C", "2i", 0.2461, 0.4265, 0.1026], ["C", "2i", 0.3308, 0.7204, 0.1867], ["C", "2i", 0.4511, 0.5356, 0.0419], ["H", "2i", 0.0742, 0.169, 0.5548], ["H", "2i", 0.1216, 0.422, 0.7176], ["H", "2i", 0.1385, 0.6062, 0.5601], ["H", "2i", 0.1633, 0.8311, 0.619], ["H", "2i", 0.182, 0.6501, 0.7804], ["H", "2i", 0.3178, 0.2693, 0.3026], ["H", "2i", 0.3295, 0.1018, 0.4712], ["H", "2i", 0.3622, 0.4918, 0.366], ["H", "2i", 0.3837, 0.3338, 0.5237], ["N", "2i", 0.1823, 0.5378, 0.1798], ["S", "2i", 0.1089, 0.199, 0.0843], ["S", "2i", 0.3147, 0.8811, 0.2726], ["S", "2i", 0.4467, 0.232, 0.9116]], "relaxed_in": "r²SCAN+rVV10", "starting_structure": "a measured one from the Crystallography Open Database"}, "values": {"refractive_index_at_long_wavelengths": 2.21, "electronic_permittivity": 5.05, "refractive_index_at_589_nm": 3.06, "refractive_index_at_589_nm_by_polarisation": {"at 13° from b": 1.74, "at 27° from a": 2.07, "at 18° from c": 5.35}, "birefringence_at_long_wavelengths": 0.944, "birefringence_at_589_nm": 3.606, "abbe_number": null, "onset_of_direct_absorption_at_1_per_μm_eV": 1.79, "onset_above_band_gap_eV": 0.12, "onset_of_direct_absorption_at_10_per_μm_eV": 1.92, "direct_absorption_at_589_nm_per_μm": 36, "efficiency_of_an_ideal_solar_cell_0.5_μm_thick_by_direct_absorption_percent": 24.6}, "ground_state": {"method": "r²SCAN+rVV10", "program": "dft", "energy_above_hull_meV_per_atom": 147, "magnetic_order": "none"}, "notes_on_the_results": {"notes": ["Every transition is moved up by 0.67 eV, which makes the least direct gap 1.79 eV, as in HSE06. The band gap in HSE06 is 1.67 eV, and without phonons nothing is absorbed between the two.", "The transition across r²SCAN+rVV10's least direct gap, at a point near k = (0.11, 0.24, 0.45), is weak: its Kane energy 2|p|²/m is 0.15 eV, as a mean over polarisations. No transition at that point up to 3.0 eV higher has a mean Kane energy of 1 eV.", "Some polarisation reaches 1 per μm at 1.79 eV, and at 1.97 eV all of them do, a spread of 0.19 eV. The first polarisation lies at 22° from b and the last at 41° from a, 88° apart.", "Up to 9 eV, the mean ε₂, smoothed by 0.1 eV, has peaks of 9.3 at 2.1 eV, 1.6 at 4.3 eV and 3.8 at 6.7 eV.", "Light of 589 nm lies above the direct gap, so the index there is the real part of a complex one, which we haven't tested and which can change fast with the wavelength. The mean index doesn't rise from 656 nm to 486, where it is 3.13 and 1.86, so it has no Abbe number.", "The mean indices, the absorption, its onsets and the efficiency are from n and k averaged over the three principal polarisations, whose permittivities are the eigenvalues of the complex tensor. The electronic permittivity is the mean of those eigenvalues in the static limit, and so needn't be the mean index squared. At 589 nm the three polarisations have indices of 1.73, 2.11 and 5.35, and coefficients 4πk/λ of 33, 6.3 and 68 per μm. The principal polarisations aren't all linear here, so their indices differ from those of linear ones, which give the birefringence. The onsets that are given for single polarisations are for linear ones, which needn't be these. Where the polarisations differ much, a real film or powder can be far from their mean, depending on its grains' size and orientation.", "Sunlight (AM1.5G) offers 23.5 mA/cm² above the band gap of 1.67 eV, of which a film 500 nm thick on a mirror, with no reflection at its front, absorbs 19.6 by direct transitions. With only the radiative loss of a perfect absorber with that gap, a film's efficiency would be 24.6%.", "The remaining notes are on the crystal's structure and ground state.", "In our tests on crystals of molecules, so narrow a gap in r²SCAN+rVV10 was typically 25 to 40% narrower than HSE06's, which may itself be too narrow."]}, "run_times": {"this_property": ["HSE06 single point with band energies (40 atoms, 36 k-points, bands at 7 k-points): 28 s on 32 vCPUs (AMD EPYC).", "r²SCAN+rVV10 single point with independent-particle optics (40 atoms, 40 k-points, 160 bands, k·p interpolation between the k-points): 29 s on 16 vCPUs (AMD EPYC).", "r²SCAN+rVV10 single point with independent-particle optics (40 atoms, 40 k-points, 1 k-point for the optics, 49 empty bands): 23 s on 16 vCPUs (AMD EPYC).", "Together these used 29 vCPU-minutes."]}}